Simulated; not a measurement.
{"formula": "La2NiAlO6", "space_group": "C2/m", "property": "magnetic ground state among collinear orders", "method": {"name": "r²SCAN+U (U = 2.4 eV on Ni)", "program": "dft", "known_error": "On oxides and halides with a U in our tests, it told rightly whether a magnet has a net moment or is an antiferromagnet in 158 of 184, missed measured ordered moments by 0.3 μB on average, and gave an order to 10 of 11 that really have none. Its competing phases and elements may have used one too. Put on one zero, their energies agreed within 0.13 meV per atom in nine of ten, but about one magnetic run in fifty ended in another state."}, "notes": ["The moments are spins alone, and a site's is that within a sphere whose radius is about 0.4 of its atom's shortest bond.", "A label such as O2 counts that element's sites, in the structure's order.", "In our tests on oxides, the gap in r²SCAN with a U missed measured ones by 0.5 eV on average, and was about as often too wide as too narrow."], "caution": "Some of these results are doubtful; see the notes after them.", "structure": {"cell": {"a": 9.422, "b": 5.333, "c": 5.379, "beta": 123.86}, "sites": [["La", "4i", 0.2518, 0, 0.7556], ["Ni", "2a", 0, 0, 0], ["Al", "2d", 0, 0.5, 0.5], ["O", "4i", 0.2647, 0, 0.3198], ["O", "8j", 0.0309, 0.2493, 0.7825]], "relaxed_in": "r²SCAN+U (U = 2.4 eV on Ni)", "starting_structure": "a calculated one from the Alexandria database"}, "values": {"magnetic_order": "ferromagnetic", "kind_of_order_is_decided_in_this_method": true, "net_moment_μB_per_formula_unit": 1.0, "magnetisation_T": 0.1, "site_moments_μB": {"Ni": 1.03, "O2": -0.04, "O1": 0.05}, "list_of_orders": [{"order": "parallel spins", "energy_meV_per_magnetic_atom": 0}, {"order": "spins opposed in none of the Ni–Ni pairs at 5.33 Å, none at 5.38 Å and half at 5.41 Å", "energy_meV_per_magnetic_atom": 2.6}, {"order": "spins opposed in none of the Ni–Ni pairs at 5.33 Å, all at 5.38 Å and none at 5.41 Å", "energy_meV_per_magnetic_atom": 3.1}, {"order": "spins opposed in half of the Ni–Ni pairs at 5.33 Å, half at 5.38 Å and 1/4 at 5.41 Å", "energy_meV_per_magnetic_atom": 3.5}, {"order": "spins opposed in all of the Ni–Ni pairs at 5.33 Å, none at 5.38 Å and half at 5.41 Å", "energy_meV_per_magnetic_atom": 4.0}]}, "ground_state": {"method": "r²SCAN+U", "program": "dft", "energy_above_hull_meV_per_atom": 41}, "notes_on_the_results": {"notes": ["By their coarse meshes of k-points, the list's energies can be several meV off.", "The crystal's relaxation began in space group P2_1/c with 20 atoms in the primitive cell, and ended within 0.03 Å of the higher symmetry of space group C2/m.", "This is the lowest state found from ten collinear starts. The list's distances and energies, per Ni, are from rougher runs with fewer k-points, on the structure relaxed from parallel spins. With the two compared states relaxed and with the full k-points, the best other state of short period lies 3.0 meV per Ni higher. An order that turns over less often, as with two layers up and two down, lies closer to parallel spins, at +2.6 meV per Ni with the full k-points, but isn't counted as the best other state. The list leaves out further states, from +3.6 up.", "The electrons with a U may settle in several states, and this is the lowest that a search found in this cell. A run that starts from free atoms' orbitals, with high parallel spins, ends instead in another insulating state with moments of 2.0 μB. That lies 57 meV per atom above the lowest state that a search of the orbitals finds, with both on a starting guess that a learned potential had relaxed and DFT hadn't."]}}